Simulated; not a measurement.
{"formula": "Y3NiPd2", "space_group": "P4/mmm", "property": "optical response and colour of a metal", "method": {"name": "r²SCAN", "program": "dft", "known_error": "In our tests on 21 metals, its reflectance near 633 nm missed the measured one by 4 percentage points in the median, but by 19 to 28 in copper, TiN and AuAl₂, and in an earlier test by 38 in VN."}, "notes": ["The spectrum is that of independent particles, without local fields or spin–orbit coupling. The free electrons' damping isn't calculated, but taken as 0.1 eV. The transitions between bands are smeared by 0.1 eV, and their lifetimes, which would smooth peaks and dips, are left out.", "A reflectance is a flat surface's at normal incidence, and the colour is that of its mirror reflection in daylight. They and ε are means over polarisations. The film is free-standing and has that mean ε, and the sunlight is AM1.5G. The sphere is far smaller than the wavelength, and a value for a range is a mean over photon energy.", "The lowest plasmon is taken as the first energy at which ε₁ rises through zero with an ε₂ under 2, or under 5 if that zero is sharp. The strongest peak of energy loss can lie far higher. Over 8 eV ε₁ often grazes zero, so the plasmon can be many eV wide, and another zero could have counted. Its energy hasn't been tested against measurement."], "caution": "The crystal's structure or ground state is in some doubt; see the notes after the results.", "structure": {"cell": {"a": 3.45, "c": 10.414}, "sites": [["Y", "1a", 0, 0, 0], ["Y", "2g", 0, 0, 0.3412], ["Ni", "1d", 0.5, 0.5, 0.5], ["Pd", "2h", 0.5, 0.5, 0.1689]], "relaxed_in": "r²SCAN", "starting_structure": "a calculated one from the Alexandria database"}, "values": {"unscreened_plasma_energy_of_free_electrons_eV": 5.98, "polarisation_of_plasmon_and_onset": "none, as they are those of the mean ε", "lowest_plasmon_eV": 11.41, "interband_onset_eV": null, "reflectance_percent": {"450 nm": 37, "550 nm": 47, "633 nm": 55, "650 nm": 57}, "permittivity_at_633_nm": {"ε1": -4.9, "ε2": 9.6}, "interband_ε2": {"0.5 eV": 11, "0.75 eV": 4.9, "1 eV": 7.9, "1.25 eV": 14, "1.5 eV": 14, "2 eV": 8.9, "3 eV": 6.3, "5 eV": 9.6}, "plasmonic_quality_−ε1/ε2_at_633_nm": 0.51, "colour_CIELAB": {"L*": 74, "a*": 4, "b*": 11, "C*": 12}, "sunlight_absorbed_by_an_opaque_piece_percent": 40, "daylight_through_a_10_nm_film_percent": 45, "width_of_hyperbolic_range_eV": 0.0, "absorption_of_a_small_sphere_in_water_um2_per_um3": {"400 to 700 nm": 29, "700 to 1350 nm": 8.0}, "mean_interband_ε2_from_800_to_2500_nm": 9.6}, "ground_state": {"method": "r²SCAN", "program": "dft", "energy_above_hull_meV_per_atom": 46, "magnetic_order": "none"}, "notes_on_the_results": {"notes": ["The mean ε₁ first rises through zero at 2.95 eV, but with an ε₂ of 6.7 that is too damped to count as a plasmon. The lowest zero that is sharp, or has little loss, is the plasmon at 11.41 eV.", "Up to 8 eV, the mean ε₂ of the transitions between bands has local peaks of 14 at 1.4 eV and 10 at 4.9 eV. It is already over 1 at 0.3 eV, the lowest energy that is looked at, so no onset is given. A clear window, in which it stays under 1 just above the plasmon, is looked for only where the plasmon lies under 5 eV.", "At 633 nm, depending on the polarisation, it reflects 54% across c and 57% along c, a contrast of 2 points by the unrounded values.", "Between 0.5 and 5 eV, a small sphere of it in water absorbs with its most prominent peak at 3.04 eV, where its cross-section for each volume is 38 μm² per μm³ and ε is 0.04 + 6.2i for the polarisation that absorbs most. By 5 eV that cross-section has risen further, to 46. The sphere's plasmon needs ε₁ near −3.5 and a small ε₂.", "From 2.61 eV to 3.02 eV, ε₁ is negative for one polarisation and positive for another, and that is the widest of several such stretches. But to count as hyperbolic it has to be larger in size than ε₂ in both, and no such range is 0.05 eV wide. Within that stretch it comes nearest at 2.88 eV, where ε is −0.35 + 7.2i across c and 0.40 + 6.9i along c.", "The remaining notes are on the crystal's structure and ground state.", "Another structure of this formula, one built by analogy with a form of Dy₃NiPd₂, in space group P2_1/m, lies 31 meV per atom below the crystal."]}, "run_times": {"this_property": ["r²SCAN single point with independent-particle optics (6 atoms, 486 k-points, 112 bands, k·p interpolation between the k-points): 85 s on 4 vCPUs (Intel Xeon)."]}}